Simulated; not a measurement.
{"reaction": "[Co(OH)₄(H₂O)₂]⁻ + H⁺ + e⁻ ⇌ [Co(OH)₃(H₂O)₂]⁻ + H₂O", "what": "Reduction of Co(III) with only water's ligands, at a net charge of −1, to Co(II), with a proton for each electron", "about": "An equilibrium in water at 25 °C and infinite dilution, of the sort that decides what wet etches, cleans and polishes dissolve and keep in solution. A complex here has one central atom, and is given in its lowest form found, with whatever number of bound waters that has. Ions and ligands are crossed to fill series, so many of these species would really precipitate, polymerise or react further, or form too slowly to be seen, and none of that is considered.", "series": ["Reduction of M(III) with only water's ligands, at a net charge of −1, to M(II), with a proton for each electron", "Reduction of Co(III) with only water's ligands, at a net charge of q, to Co(II), with a proton for each electron"], "method": {"solvent": "There are two models of the water, both inside a continuum. The fuller one gives each solute 12 explicit outer waters, beyond any that are bound to its centre. The other has no outer waters. The continuum has no hydrogen bonds, and hydrates small or highly charged ions too weakly, so without outer waters a reaction that neutralises charge is often too favourable by many powers of ten.", "structures": "The learned potential OrbMol-v2, with a cheap continuum and corrections from DFT, searched the number of bound waters, the donors, the protons' places, the shape and the conformation. The lowest forms were then relaxed in B3LYP-D4 by PySCF, in C-PCM water with SMD's radii, with def2-SVP on H to F, def2-TZVP on heavier atoms (less the main groups' f functions), and diffuse functions on N, chalcogens and halogens. They were ranked by their free energy in ωB97M-V, the main method, less 8 kJ/mol for each bound water, which is our estimate of its gain from outer waters. The lowest was given outer waters, as were any close second and any likely form with one or two more bound waters, which may last only among outer ones. The lowest of those was then taken, by that method and the potential's vibrations, or by DFT's own where those were in doubt. It's used in every method. The model with no outer waters uses the form from which that cluster was begun, which needn't be its own lowest. Except under its clusters, a species is described below as it is with no outer waters.", "outer_waters": "The learned potential searched about 250 arrangements of the outer waters on that form, and B3LYP-D4 relaxed the whole of the likeliest cluster in which the solute keeps its protons and ligands. Its vibrations are from one-sided differences of DFT's forces, less the potential's estimate of their anharmonic error. A solute X has the chemical potential of X(H₂O)₁₂, less that of (H₂O)₁₂ at a twelfth of the liquid's concentration. One minimum so stands for the liquid's many arrangements. Bound waters may come off as it relaxes, which leaves more than 12 outer ones, and those further ones are subtracted at water's own chemical potential. The solute's conformation isn't searched again among the waters, so it may keep an inner hydrogen bond that they would really open. A free ligand, or an ion with only water's ligands, usually has the mean of two or three independent searches. Any CCSD(T) value with outer waters is ωB97M-V's, plus what CCSD(T) changes in the reaction without them, in which each proton is for this counted as H₃O⁺ less H₂O. There is none if a species has another form among the waters.", "free_energies": "All methods share the terms for nuclear motion: a rigid rotor with B3LYP-D4's unscaled harmonic vibrations, from differences of its forces, with Grimme's free-rotor entropy for modes under about 100 cm⁻¹. Small imaginary wavenumbers, which waters' nearly free turns often give, count as real. The terms include the spin's multiplicity and the symmetry number, which for a complex and its clusters is that of its donors on the nearest ideal polyhedron, halved if it's chiral and its ligand isn't. A linear complex has the whole molecule's, if that is larger. Other forms, conformers and orbital degeneracy aren't counted. Solutes are at 1 mol/L, and water is the pure liquid.", "stand_ins": "So it searched again, with a closed-shell element standing in for the centre, for the forms and outer waters of [Co(OH)₄(H₂O)₂]⁻, and for the forms and outer waters of [Co(OH)₃(H₂O)]⁻. DFT relaxed both results with the real element, and the second was taken if it was clearly lower or a new form.", "energies": "Final energies are single points by PySCF, in the def2-TZVPD basis with density fitting, in SMD's continuum of water at 25 °C, with SMD18's radii for Br and I and at least 2 Å for each metal. Elements past Kr have def2's scalar-relativistic core potentials, and there is no other relativity, no spin–orbit coupling and no counterpoise correction. The second continuum is C-PCM, with 1.2 times the van der Waals radii (1.32 Å for H, and at least 2.4 Å for metals) and no surface tensions. The values in a vacuum are on the same structures. There most ions with two or more negative charges don't bind their last electrons, which only the basis holds in. Open shells are unrestricted. Several fillings of the centre's open shell were tried where its levels lie close. ", "water": "With outer waters, a water molecule's chemical potential is the step from (H₂O)₁₂ to (H₂O)₁₃, by the means of about 16 searches of each. Without them, it's that of one molecule in the continuum, at 55.34 mol/L.", "electrons": "The electron is at the standard hydrogen electrode, with H₂ gas at 1 bar calculated in the same method.", "properties": "Charges, spins and Wiberg's bond orders are of ωB97M-V's orbitals in SMD, in intrinsic atomic orbitals that are built on the free atoms' Hartree–Fock orbitals. The frontier levels are that calculation's too, where the lowest empty one is often a diffuse state, and the dipole is about the centre of mass.", "tests": "Of 464 species that were searched again with twice the starts, 13 came out over 14 kJ/mol lower with outer waters, which is 2.5 powers of ten in a constant, and 13 as much higher. The largest fall was 25 kJ/mol. Of 925 searches of outer waters on ions that had several, 1 ended over 25 kJ/mol above their middle one, or the lower of two. Such a stray is left out, but wouldn't be noticed in a complex with a ligand, which nearly always has only one. In 189 reactions with no outer waters, ωB97M-V/def2-QZVPPD was 2.9 kJ/mol from the main method on average (4.2% of their free energies' mean size). In 189 reactions with no outer waters, ωB97M-V by Psi4 was 0.9 kJ/mol from the main method on average (1.3% of their free energies' mean size).", "runs": "The runs below include those on rival forms, whose warnings needn't apply to the forms that are used."}, "results": [{"model": "with 12 outer waters", "equation": "[Co(OH)₄(H₂O)₂]⁻ + H⁺ + e⁻ ⇌ [Co(OH)₃(H₂O)₂]⁻ + H₂O", "known_error": "Against 76 potentials that were measured, or follow from measured constants, ωB97M-V's values with 12 outer waters were 0.20 V off on average (34% of their mean size), with a mean error of +0.12. The other methods' average misses were: PBE0-D3(BJ) 0.19, r²SCAN-D4 0.31, CCSD(T) 0.08 (on 12). Between like-charged cases that differ only in the ion or the ligand, the 104 changes were off by 35% of their measured mean size, and 96% of the 83 of 0.2 V or more had the right sign. Within one oxidation state, the 46 changes were off by 14% of their measured mean size, and 100% of the 35 of 0.2 V or more had the right sign. The check of ωB97M-V, whose marks were 0.3 V, 50% and 85%, was passed. For the 6 with this case's charges, the mean error was +0.17, with a standard deviation of 0.39. For the 7 with this ion, the mean error was +0.07, with a standard deviation of 0.13. For the 47 with only water's ligands, the mean error was +0.14, with a standard deviation of 0.27.", "scatter": "Independent searches of one solute's outer waters scatter by about 6 kJ/mol, which here is a standard deviation of about 0.06 in the value.", "standard potential against the hydrogen electrode, in V": {"ωB97M-V": 1.38, "PBE0-D3(BJ)": 1.62, "r²SCAN-D4": 0.66}, "agreement": "The 3 methods agree in sign, and span 0.96, or 70% of ωB97M-V's value. They share the structures and the model of the water, whose errors aren't in that spread."}, {"model": "with no outer waters", "equation": "[Co(OH)₄(H₂O)₂]⁻ + H⁺ + e⁻ ⇌ [Co(OH)₃(H₂O)]⁻ + 2 H₂O", "known_error": "Against 76 potentials that were measured, or follow from measured constants, ωB97M-V's values with no outer waters were 0.47 V off on average (83% of their mean size), with a mean error of +0.43. The other methods' average misses were: PBE0-D3(BJ) 0.36, r²SCAN-D4 0.27, LC-ωPBE-D3(BJ) 0.44, CCSD(T) 0.29 (on 12). Between like-charged cases that differ only in the ion or the ligand, the 104 changes were off by 29% of their measured mean size, and 99% of the 83 of 0.2 V or more had the right sign. Within one oxidation state, the 46 changes were off by 18% of their measured mean size, and 100% of the 35 of 0.2 V or more had the right sign. The check of ωB97M-V, whose marks were 0.3 V, 50% and 85%, was missed. For the 6 with this case's charges, the mean error was +0.29, with a standard deviation of 0.45. For the 7 with this ion, the mean error was +0.54, with a standard deviation of 0.31. For the 47 with only water's ligands, the mean error was +0.43, with a standard deviation of 0.37.", "standard potential against the hydrogen electrode, in V": {"ωB97M-V": 1.71, "PBE0-D3(BJ)": 1.96, "r²SCAN-D4": 0.97, "LC-ωPBE-D3(BJ)": 1.87}, "agreement": "The 4 methods agree in sign, and span 0.99, or 58% of ωB97M-V's value. They share the structures and the model of the water, whose errors aren't in that spread.", "in_another_continuum": {"ωB97M-V in C-PCM": 1.71}}], "change_per_unit_of_pH_V": -0.059, "free_energy's_parts_kJ_per_mol, with H₂ as the reductant": {"ωB97M-V energy in a vacuum": -41.5, "ωB97M-V SMD solvation": -65.3, "B3LYP-D4 nuclear motion, with spin and symmetry": -57.7, "total with no outer waters": -164.5, "ωB97M-V change to the model with outer waters": 31.2, "total with 12 outer waters": -133.4}, "species": [{"species": "[Co(OH)₄(H₂O)₂]⁻", "spin": "singlet", "spins_tried": ["singlet", "quintet"], "coordination_number": 6, "shape": "octahedral", "opposite_each_other": ["H₂O and OH", "H₂O and OH", "OH and OH"], "bonds_to_the_centre": [{"donor": "OH", "B3LYP-D4_lengths_Å": [1.874, 1.874, 1.912, 1.912], "ωB97M-V_bond_orders": [0.52, 0.52, 0.41, 0.41]}, {"donor": "H₂O", "B3LYP-D4_lengths_Å": [2.032, 2.033], "ωB97M-V_bond_orders": [0.21, 0.21]}], "ωB97M-V_charges_e": {"Co": 1.44, "H₂O, on average": 0.11, "OH, on average": -0.67}, "most_positive_proton": {"on": "O", "ωB97M-V_charge_e": 0.425, "B3LYP-D4_bond_length_Å": 0.973}, "ωB97M-V_levels_eV": {"highest filled": -9.471, "lowest empty": 0.8}, "ωB97M-V_dipole_D": 4.7, "ωB97M-V_SMD_solvation_energy_kJ_per_mol": -356.6, "B3LYP-D4_zero_point_energy_kJ_per_mol": 269.7, "symmetry_number": 2, "searched": {"relaxations by the learned potential": 1066, "constitutions ranked by DFT": 29, "forms that DFT began to relax": 36}, "other_forms": [{"form": "[Co(OH)₄]⁻", "spin": "quintet", "shape": "tetrahedral", "donors": {"OH": 4}, "free_energy_above_it_with_no_outer_waters_kJ_per_mol": {"ωB97M-V": -40.1, "PBE0-D3(BJ)": -90.4, "r²SCAN-D4": -48.4, "LC-ωPBE-D3(BJ)": -61.4}}, {"form": "[Co(OH)₄(H₂O)]⁻", "spin": "quintet", "shape": "trigonal bipyramidal", "donors": {"OH": 4, "H₂O": 1}, "free_energy_above_it_with_no_outer_waters_kJ_per_mol": {"ωB97M-V": -23.3, "PBE0-D3(BJ)": -67.5, "r²SCAN-D4": -31.2, "LC-ωPBE-D3(BJ)": -36.1}}], "B3LYP-D4_harmonic_wavenumbers_cm⁻¹": "125 142 156 171 174 199 211 229 238 245 254 258 271 276 292 336 348 469 490 519 533 582 602 631 640 799 814 861 874 1591 1596 3704 3708 3781 3781 3789 3791 3805 3807", "B3LYP-D4_atoms_Å": "Co 0.000 0.000 0.000; O 1.471 -1.325 -0.462; O -1.364 1.168 0.536; O 1.352 1.347 0.113; O 0.366 -0.439 1.950; O -1.233 -1.462 -0.010; O -0.225 0.349 -1.828; H -1.025 -0.135 -2.079; H 1.340 1.819 -0.731; H -0.233 -1.194 2.093; H 2.266 -0.763 -0.429; H -0.982 2.054 0.450; H -2.113 -1.077 0.109; H 1.354 -1.524 -1.406; H -0.024 0.285 2.469", "forms_compared_with_outer_waters": {"about": "Each is from its own search, and as DFT left it. Their free energies are by ωB97M-V and the learned potential's vibrations, and are unsure by about 10 kJ/mol. ", "forms": [{"form": "[Co(OH)₄(H₂O)₂]⁻", "spin": "singlet", "shape": "octahedral", "donors": {"H₂O": 2, "OH": 4}, "free_energy_kJ_per_mol": 0}, {"form": "[Co(OH)₄]⁻", "spin": "quintet", "shape": "tetrahedral", "donors": {"OH": 4}, "free_energy_kJ_per_mol": 16}, {"form": "[Co(OH)₄(H₂O)]⁻", "spin": "quintet", "shape": "trigonal bipyramidal", "donors": {"OH": 4, "H₂O": 1}, "free_energy_kJ_per_mol": 19}]}, "its_clusters_with_outer_waters": [{"hydrogen_bonds_given_to_the_outer_waters": 6, "hydrogen_bonds_taken_from_them": 9, "ωB97M-V_charge_on_them_e": -0.55, "B3LYP-D4_bonds_to_the_centre_Å": {"OH": [1.886, 1.894, 1.92, 1.925], "H₂O": [2.003, 2.023]}, "ωB97M-V_chemical_potential_less_that_with_no_outer_waters_kJ_per_mol": -54.5}, {"hydrogen_bonds_given_to_the_outer_waters": 6, "hydrogen_bonds_taken_from_them": 8, "ωB97M-V_charge_on_them_e": -0.55, "B3LYP-D4_bonds_to_the_centre_Å": {"OH": [1.886, 1.891, 1.92, 1.926], "H₂O": [2.006, 2.009]}, "ωB97M-V_chemical_potential_less_that_with_no_outer_waters_kJ_per_mol": -61.4}], "the_first_cluster's_B3LYP-D4_atoms_Å": "Co 0.000 0.000 0.000; O 0.870 -1.390 -1.186; O -0.876 1.189 1.173; O 1.647 0.995 0.064; O 0.707 -1.087 1.527; O -1.584 -1.083 -0.071; O -0.540 1.022 -1.500; H -1.511 1.027 -1.502; H 1.611 1.630 -0.666; H 0.244 -1.962 1.526; H 1.856 -1.284 -1.131; H -0.493 2.078 1.067; H -2.299 -0.580 0.346; H 0.618 -1.206 -2.131; H 0.430 -0.662 2.383; O -0.334 0.294 3.589; H 0.373 0.856 3.979; H -0.613 0.764 2.747; O 0.087 4.062 1.090; H 0.123 3.964 0.110; H 0.937 3.692 1.413; O 3.438 -0.766 -0.641; H 2.869 0.009 -0.331; H 3.959 -0.423 -1.383; O 1.762 1.893 4.524; H 2.050 2.153 3.611; H 2.479 1.335 4.864; O -2.518 -1.610 -2.445; H -3.077 -2.400 -2.406; H -2.148 -1.472 -1.509; O -0.939 -3.266 1.263; H -1.331 -2.496 0.753; H -0.476 -3.778 0.566; O -3.471 1.550 0.528; H -3.518 1.385 -0.436; H -2.506 1.451 0.755; O 2.329 2.619 1.977; H 3.227 2.916 1.768; H 2.086 1.937 1.263; O 0.110 3.581 -1.646; H -0.165 2.613 -1.608; H -0.601 4.033 -2.123; O -3.608 0.909 -2.248; H -3.293 -0.009 -2.433; H -3.329 1.437 -3.011; O -0.148 -0.594 -3.551; H -0.295 0.152 -2.896; H -0.974 -1.110 -3.449; O 0.548 -4.166 -0.962; H -0.008 -4.454 -1.702; H 0.659 -3.197 -1.093"}, {"species": "[Co(OH)₃(H₂O)]⁻", "spin": "quartet", "spins_tried": ["quartet"], "ωB97M-V_⟨S²⟩": 3.756, "coordination_number": 4, "shape": "distorted tetrahedral", "bonds_to_the_centre": [{"donor": "OH", "B3LYP-D4_lengths_Å": [1.943, 1.945, 1.948], "ωB97M-V_bond_orders": [0.33, 0.33, 0.33]}, {"donor": "H₂O", "B3LYP-D4_lengths_Å": [2.186], "ωB97M-V_bond_orders": [0.13]}], "ωB97M-V_charges_e": {"Co": 1.34, "OH, on average": -0.8, "H₂O": 0.07}, "ωB97M-V_spin_on_the_centre": 2.73, "most_positive_proton": {"on": "O", "ωB97M-V_charge_e": 0.429, "B3LYP-D4_bond_length_Å": 0.971}, "ωB97M-V_levels_eV": {"highest filled": -8.802, "lowest empty": 0.734}, "ωB97M-V_dipole_D": 5.03, "ωB97M-V_SMD_solvation_energy_kJ_per_mol": -360.3, "B3LYP-D4_zero_point_energy_kJ_per_mol": 156.5, "symmetry_number": 3, "searched": {"relaxations by the learned potential": 660, "constitutions ranked by DFT": 14, "forms that DFT began to relax": 24}, "B3LYP-D4_harmonic_wavenumbers_cm⁻¹": "44i 27 88 98 126 131 136 235 255 272 408 449 453 458 511 623 630 644 1582 3755 3803 3804 3808 3828", "B3LYP-D4_atoms_Å": "Co 0.000 0.000 0.000; O -1.304 0.423 -1.377; O 1.450 1.541 -0.547; O 1.015 -1.650 -0.208; O -0.301 0.605 1.824; H -2.073 -0.165 -1.362; H 1.642 2.149 0.186; H 1.132 2.113 -1.265; H 1.896 -1.484 -0.572; H -0.908 0.031 2.313", "forms_compared_with_outer_waters": {"about": "Each is from its own search, and as DFT left it. Their free energies are by ωB97M-V and the learned potential's vibrations, and are unsure by about 10 kJ/mol. ", "forms": [{"form": "[Co(OH)₃(H₂O)₂]⁻", "spin": "quartet", "shape": "trigonal bipyramidal", "donors": {"OH": 3, "H₂O": 2}, "free_energy_kJ_per_mol": 0}, {"form": "[Co(OH)₃(H₂O)]⁻", "spin": "quartet", "shape": "tetrahedral", "donors": {"OH": 3, "H₂O": 1}, "free_energy_kJ_per_mol": 4}]}, "its_clusters_with_outer_waters": [{"its_form_in_this_cluster": {"form": "[Co(OH)₃(H₂O)₂]⁻", "spin": "quartet", "shape": "trigonal bipyramidal", "donors": {"OH": 3, "H₂O": 2}}, "hydrogen_bonds_given_to_the_outer_waters": 6, "hydrogen_bonds_taken_from_them": 8, "ωB97M-V_charge_on_them_e": -0.51, "B3LYP-D4_bonds_to_the_centre_Å": {"OH": [1.974, 1.983, 1.986], "H₂O": [2.305, 2.416]}, "ωB97M-V_chemical_potential_less_that_with_no_outer_waters_kJ_per_mol": -43.0}, {"its_form_in_this_cluster": {"form": "[Co(OH)₃(H₂O)₂]⁻", "spin": "quartet", "shape": "trigonal bipyramidal", "donors": {"OH": 3, "H₂O": 2}}, "hydrogen_bonds_given_to_the_outer_waters": 6, "hydrogen_bonds_taken_from_them": 8, "ωB97M-V_charge_on_them_e": -0.51, "B3LYP-D4_bonds_to_the_centre_Å": {"OH": [1.977, 1.981, 1.984], "H₂O": [2.271, 2.405]}, "ωB97M-V_chemical_potential_less_that_with_no_outer_waters_kJ_per_mol": -46.7}], "the_first_cluster's_B3LYP-D4_atoms_Å": "Co 0.000 0.000 0.000; O -1.381 0.685 -1.248; O 1.052 2.172 -0.101; O 1.645 -0.734 -0.836; O -0.237 0.417 1.915; H -1.748 -0.065 -1.746; H 0.593 2.668 0.619; H 0.713 2.522 -0.956; H 2.378 -0.105 -0.887; H -0.739 -0.269 2.381; O -0.794 -2.153 0.212; H 0.020 -2.694 0.115; H -1.030 -2.262 1.166; O 1.777 -2.515 2.893; H 1.885 -2.785 1.953; H 2.038 -1.564 2.909; O 1.823 -3.092 0.175; H 2.321 -3.719 -0.369; H 1.912 -2.180 -0.262; O -2.728 4.008 1.482; H -3.362 3.981 2.215; H -3.001 3.267 0.878; O -0.958 -2.332 2.948; H 0.025 -2.456 3.021; H -1.355 -3.088 3.404; O -3.398 1.955 -0.156; H -2.619 1.466 -0.580; H -3.951 2.244 -0.897; O -0.244 2.677 -2.490; H -0.728 1.867 -2.126; H 0.266 2.352 -3.247; O -0.233 3.019 2.164; H -1.120 3.411 1.991; H -0.367 2.023 2.169; O 2.215 0.243 2.897; H 2.780 0.575 2.164; H 1.280 0.321 2.532; O 0.795 -1.439 -3.253; H 1.327 -2.198 -3.533; H 1.166 -1.173 -2.358; O -1.790 -2.106 -2.442; H -0.893 -1.912 -2.804; H -1.618 -2.235 -1.488; O 3.544 1.413 0.698; H 4.085 2.180 0.939; H 2.697 1.792 0.356; O 1.839 2.826 4.053; H 2.060 1.913 3.765; H 1.083 3.057 3.472"}], "run_times": ["a search by a learned potential (OrbMol-v2, with a cheap continuum), with single points by B3LYP-D4 in C-PCM water in PySCF, 6 runs (3 to 15 atoms): 18 to 369 s each on 8 vCPUs (AMD EPYC, Intel Xeon).", "relaxation of the likeliest forms by B3LYP-D4 in C-PCM water, in PySCF, 6 runs (12 to 16 atoms): 196 to 862 s each on 8 vCPUs (AMD EPYC, Intel Xeon).", "a search by a learned potential (OrbMol-v2, with a cheap continuum), with single points and forces by B3LYP-D4 in C-PCM water in PySCF, 3 runs (15 to 16 atoms): 144 to 188 s each on 8 vCPUs (AMD EPYC, Intel Xeon).", "a search by a learned potential (OrbMol-v2, with a cheap continuum and a closed-shell stand-in for the centre), with single points by B3LYP-D4 in C-PCM water in PySCF, 3 runs (7 to 9 atoms): 56 to 87 s each on 8 vCPUs (AMD EPYC, Intel Xeon).", "relaxation of the likeliest forms by B3LYP-D4 in C-PCM water, in PySCF, 8 runs (3 to 10 atoms): 17 to 759 s each on 4 vCPUs (AMD EPYC, Intel Xeon).", "a search by a learned potential (OrbMol-v2, with a cheap continuum and a closed-shell stand-in for the centre), with single points and forces by B3LYP-D4 in C-PCM water in PySCF, 3 runs (15 to 16 atoms): 151 to 209 s each on 8 vCPUs (AMD EPYC, Intel Xeon).", "vibrations by B3LYP-D4 in C-PCM water, in PySCF, 4 runs (2 to 10 atoms): 5 to 272 s each on 4 vCPUs (AMD EPYC).", "def2-TZVPD single points in PySCF, in four functionals in SMD water, and in ωB97M-V also in C-PCM and a vacuum, 15 runs (2 to 15 atoms): 5 to 431 s each on 4 vCPUs (AMD EPYC, Intel Xeon).", "vibrations by B3LYP-D4 in C-PCM water, in PySCF, 2 runs (12 to 15 atoms): 151 to 265 s each on 16 vCPUs (AMD EPYC, Intel Xeon).", "a search for forms with more bound waters by a learned potential (OrbMol-v2, with a cheap continuum), with single points by B3LYP-D4 in C-PCM water in PySCF, 2 runs (15 to 16 atoms): 88 to 109 s each on 8 vCPUs (AMD EPYC).", "a search of outer waters by a learned potential (OrbMol-v2, with a cheap continuum), 10 runs (45 to 51 atoms): 426 to 973 s each on 32 vCPUs (AMD EPYC, Intel Xeon).", "relaxation with outer waters by B3LYP-D4 in C-PCM water, in PySCF, 20 runs (45 to 51 atoms): 702 to 1,663 s each on 16 vCPUs (AMD EPYC, Intel Xeon).", "a search of outer waters by a learned potential (OrbMol-v2, with a cheap continuum), with a closed-shell stand-in for the centre, 10 runs (45 to 51 atoms): 565 to 1,620 s each on 32 vCPUs (AMD EPYC, Intel Xeon).", "def2-TZVPD single points in PySCF, in three functionals in SMD water, 10 runs (45 to 51 atoms): 811 to 1,430 s each on 16 vCPUs (AMD EPYC, Intel Xeon).", "vibrations with outer waters by B3LYP-D4 in C-PCM water, in PySCF, 8 runs (49 to 51 atoms): 1,645 to 2,298 s each on 32 vCPUs (AMD EPYC, Intel Xeon).", "relaxation by B3LYP-D4 in C-PCM water, in PySCF (2 atoms): 17 s on 4 vCPUs (AMD EPYC)."]}